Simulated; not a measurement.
{"formula": "Ba2ScAlO5", "space_group": "Cm", "property": "Pockels effect", "method": {"name": "r²SCAN perturbation theory for χ⁽²⁾, the Raman tensors, the Born charges and the vibrations at Γ, in a clamped cell at 0 K and at low optical frequency", "program": "The DFT code, with our own scripts for combining those by Veithen, Gonze and Ghosez's formula", "known_error": "In our tests of χ⁽²⁾, from which the electrons' part follows, on 17 crystals with gaps over 1.5 eV in r²SCAN, a main entry was typically 15% from the one measured with infrared light and at worst 3 times it, in NaNO₂, and small entries were far rougher."}, "notes": ["The electrons' response keeps r²SCAN's own gap, which is about 2.4 eV on its k-mesh, though a mesh can miss the band edges. The electrons' part of r doesn't rest on the vibrations, and is given for its own best directions.", "Here x lies along a, and z is normal to a and b.", "The remaining notes are on the crystal's structure and ground state.", "The gap in r²SCAN is typically 20 to 30% too narrow, by our tests."], "structure": {"cell": {"a": 10.069, "b": 5.774, "c": 14.472, "beta": 90.61}, "sites": [["Ba", "2a", 0, 0, 0], ["Ba", "2a", 0.0024, 0, 0.2993], ["Ba", "2a", 0.3193, 0, 0.1497], ["Ba", "2a", 0.3504, 0, 0.658], ["Ba", "2a", 0.667, 0, 0.8343], ["Ba", "2a", 0.6768, 0, 0.4601], ["Sc", "2a", 0.008, 0, 0.5373], ["Sc", "2a", 0.3309, 0, 0.9075], ["Sc", "2a", 0.3377, 0, 0.3909], ["Al", "2a", 0.6447, 0, 0.0516], ["Al", "2a", 0.647, 0, 0.2439], ["Al", "2a", 0.9906, 0, 0.7732], ["O", "2a", 0.1653, 0, 0.7881], ["O", "2a", 0.1976, 0, 0.5095], ["O", "2a", 0.489, 0, 0.9925], ["O", "2a", 0.4933, 0, 0.3026], ["O", "2a", 0.9226, 0, 0.6606], ["O", "4b", 0.1182, 0.2871, 0.1475], ["O", "4b", 0.2372, 0.2665, 0.9845], ["O", "4b", 0.242, 0.2673, 0.311], ["O", "4b", 0.4252, 0.2499, 0.8236], ["O", "4b", 0.4386, 0.2415, 0.4714]], "relaxed_in": "r²SCAN", "starting_structure": "a calculated one from the Alexandria database"}, "values": {"largest_r_pm_per_V": null, "largest_n3r_pm_per_V": null, "largest_n3r_over_the_permittivity_along_the_field_pm_per_V": null, "largest_electrons_part_pm_per_V": 0.66, "refractive_indices_for_light_polarised": {"at θ = 67° from z and φ = 180° from x": 1.922, "at θ = 23° from z and φ = 0° from x": 1.926, "along b": 1.939}}, "ground_state": {"method": "r²SCAN", "program": "dft", "energy_above_hull_meV_per_atom": 71, "magnetic_order": "none"}, "notes_on_the_results": {"notes": ["No r is given. A vibration at Γ is imaginary, at 51i cm⁻¹, so in r²SCAN the crystal would distort, unless zero-point motion or heat holds it. The ions' response is given only at a minimum. That vibration's kinetic energy is 89% O. Moving the atoms along the vibration at 51i cm⁻¹ would lower the space group to P1."]}, "run_times": {"this_property": ["r²SCAN DFPT Raman tensors and χ⁽²⁾ with their ground state (27 atoms, 32 k-points, further k-points of its own for the field's response): 5.1 min on 16 vCPUs (Intel Xeon).", "r²SCAN DFPT Γ-point phonons, permittivity and Born charges with their ground state (27 atoms, 50 k-points, further k-points of its own for the field's response): 3.8 min on 16 vCPUs (Intel Xeon).", "Together these used 2.4 vCPU-hours."]}}